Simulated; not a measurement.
{"formula": "ScHf3Si4", "space_group": "Pm", "property": "Bader charges", "method": {"name": "r²SCAN, with Bader's analysis of the density", "program": "our DFT code", "known_error": "In our tests on over 100 crystals, our DFT code's and VASP's mean charges of an element differed by 0.01 e in the median, and by about 0.3 e at most, in perchlorates, where our DFT code's match a calculation with all the electrons."}, "notes": ["A Bader charge is not an oxidation state: in a salt it's usually smaller, and in an alloy it also counts how the atoms share the space.", "Our own script averages the atoms' charges, and gives any maximum of the density on a bond between two like atoms of a non-metal or metalloid to those atoms.", "Electrons between the atoms, as in an electride, count as an atom's unless the density has a maximum there.", "The values leave out spin–orbit coupling."], "values": {"mean_charges_e": {"Sc": 1.46, "Hf": 1.35, "Si": -1.37}, "mean_basin_volumes_Å3": {"Sc": 10.9, "Hf": 15.0, "Si": 20.3}}, "structure": {"cell": {"a": 5.259, "b": 3.728, "c": 6.987, "beta": 90.35}, "sites": [["Sc", "1a", 0, 0, 0], ["Hf", "1a", 0.254, 0, 0.5013], ["Hf", "1b", 0.4981, 0.5, 0.1495], ["Hf", "1b", 0.7486, 0.5, 0.6443], ["Si", "1a", 0.514, 0, 0.8653], ["Si", "1a", 0.7368, 0, 0.3663], ["Si", "1b", 0.0121, 0.5, 0.2829], ["Si", "1b", 0.2348, 0.5, 0.7825]], "relaxed_in": "r²SCAN", "starting_structure": "a calculated one from the Materials Project"}, "ground_state": {"method": "r²SCAN", "program": "our DFT code", "energy_above_hull_meV_per_atom": 13, "magnetic_order": "none"}, "run_times": {"this_property": ["Our DFT code, r²SCAN single point with Bader charges (8 atoms, 630 k-points): 22 s on 16 vCPUs (AMD EPYC)."]}}